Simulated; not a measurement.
{"formula": "MnPS3", "space_group": "P-31m", "property": "band gap and magnetic moments under pressure", "method": {"name": "r²SCAN+rVV10, from cells of slightly less and more volume with the shape and atoms relaxed, at 0 K", "program": "dft", "known_error": "In our tests of r²SCAN on nine mostly stiff crystals without moments, the gap's dE/d ln V was on average 1.0 eV from the measured one and its dE/dP 7 meV per GPa, though a soft crystal's error per GPa can be many times that, and those tests say nothing of a magnet's slopes."}, "notes": ["Its molecules, chains or layers are only weakly bound to one another, so the modulus, and any slope per GPa, is rough.", "The remaining notes are on the crystal's structure and ground state.", "Without a U, the gap in r²SCAN+rVV10 of a compound with moments on an open d shell can be several times too narrow.", "r²SCAN+rVV10 can choose the wrong magnetic order, or give one to a crystal that really has none."], "values": {"gap_slope_with_pressure_meV_per_GPa": -90.9, "gap_slope_with_log_volume_eV": 2.2, "least_direct_gap_slope_with_log_volume_eV": 2.09, "log_moment_slope_with_log_volume": 0.08, "hydrostatic_bulk_modulus_GPa": 24.2}, "structure": {"cell": {"a": 6.029, "c": 6.502}, "sites": [["Mn", "2c", "1/3", "2/3", 0], ["P", "2e", 0, 0, 0.169], ["S", "6k", 0.3257, 0, 0.2486]], "relaxed_in": "r²SCAN+rVV10", "starting_structure": "a calculated one from the Open Quantum Materials Database"}, "ground_state": {"method": "r²SCAN+rVV10", "program": "dft", "energy_above_hull_meV_per_atom": 0, "band_gap_eV": 1.92, "magnetic_order": "antiferromagnetic"}, "notes_on_the_results": {"notes": ["With 2% less and more volume (steps of 0.02 in ln V), and the shape and atoms relaxed, in the same magnetic order, the pressure changes by +0.53 and −0.44 GPa, which is a bulk modulus of 24.2 GPa. Each 1% of volume changes a by 0.14% and c by 0.73%.", "The r²SCAN+rVV10 gap changes by −47 meV when squeezed and by +41 meV when stretched, so dE/d ln V is 2.20 eV and dE/dP is −90.9 meV per GPa.", "The least direct gap changes by −45 meV when squeezed and by +39 meV when stretched, so its dE/d ln V is 2.09 eV and its dE/dP is −86.0 meV per GPa.", "The integral of the spin density's size, which is 0.94 μB per atom, changes by −0.17% when squeezed and by +0.15% when stretched, so d ln m/d ln V is 0.08."]}, "run_times": {"this_property": ["r²SCAN+rVV10 relaxation in a fixed cell, 5 runs (20 atoms, 108 k-points, spin-polarised): from 6 s (1 step) to 24 s (5 steps) on 16 vCPUs, summing to 68 s.", "r²SCAN+rVV10 single point with band energies, 3 runs (20 atoms, 108 k-points, bands at 33 k-points, spin-polarised): 8 to 21 s each on 16 vCPUs, summing to 44 s.", "Together these used 30 vCPU-minutes."]}}